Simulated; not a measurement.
{"film": "amorphous GeS₂", "guest": "Sc", "charge": "0", "method": "Plane-wave PAW DFT in our DFT code, at Γ, in fixed periodic cells with one added atom of the guest. Many starts were proposed by a learned potential, and r²SCAN found every structure here, with a cutoff of 330 eV, coarse grids and a held total spin. Energies are single points at those structures, with a free spin and the program's search for lower electronic states, in r²SCAN, r²SCAN+rVV10 and PBEsol at 570 eV, and in HSE06 and DD-PBE0 at 510 eV. (The cutoffs are smooth, and the program's warnings quote their upper ends, 10% higher.) Another method may prefer another site, spin or path than r²SCAN's. DD-PBE0 is PBE0 with 1/ε∞ of exact exchange, here 0.23. A full shell with a wide gap was tested for a magnetic state only in r²SCAN. There is no spin–orbit coupling, and no thermal or zero-point term. A cell's highest filled and lowest empty Kohn–Sham levels are given where they lie at the guest, shifted for its images, which can put them outside the gap.", "cells": "The film is modelled by 6 periodic cells, with no surface, which were chosen from 10 for a low energy and a wide gap. First a learned NEP potential quenched them from the melt at a median rate of about 0.5 K/ps under 0.3 GPa, and the learned PET-MAD-S 1.6 annealed those. r²SCAN, in an earlier build of our DFT code, then aged each by keeping whichever of over 100 local disturbances lowered it, and r²SCAN+rVV10 relaxed it to zero stress. This record uses 2 of them. ", "check_against_measurements": "This film and charge haven't been checked. In the method's main check, which it missed, singly charged ions' barriers in SiO₂ and As₂Se₃ were about a quarter too low. Six looser comparisons were from 56% too low to 31% too high, and four disputed or doubtful measurements were missed by factors of 2 to 9.", "known_errors": "Cells' barriers scatter by a median 21% of their mean. A missed chain leaves a barrier too high, and a missed site too low. Searched twice as hard from another seed, 11 barriers under 2.8 eV moved by a mean of 7% (37% at worst). Higher ones are usually too high: 11 moved by a mean of 12% (39% at worst), mostly downwards. The RPA, at r²SCAN's structures, differed from 113 full shells' barriers by a mean of 4%, and VASP's r²SCAN from 14 barriers by 1%. In cells four times as large, 9 barriers at charge +1 moved by a mean of 1.4%, and 3 other saddles weren't found again. Real films have rarer and deeper traps, and other defects, than a few small cells do.", "film_alone": {"atoms_in_a_cell": {"Ge": 34, "S": 68}, "density_g_per_cm3": 2.77, "r²SCAN_permittivity_at_Γ_as_a_median_of_three_cells": {"static": 6.29, "optical": 4.33}, "flaws_summed_over_these_cells": {"Ge with 2 bonds": 3, "Ge with 3 bonds": 2}}, "definitions": "A cell's barrier is the highest top on the lowest chain of hops found that takes the guest from its lowest site to a site at least 10 Å away, and counts from the lowest site. The search, in r²SCAN, pulled the guest from the low sites in many directions, ran elastic bands between some of them, converged the saddles that mattered, and relaxed to both sides of each. The other methods were run only at the first site and r²SCAN's one or two highest tops, so they can miss their own highest. It's that atom's own barrier, with no field and no other defect. The charge is the whole cell's, and the barrier has no correction for its images. The film's strain energy is that of its atoms as they stand, with the guest taken away, over the untouched film. Its lasting change compares the last site with the first, each emptied and relaxed. Two of the film's atoms count as bonded up to 0.33 Å over their covalent radii's sum, unless both are Si, Ge, B or P and they share two or more N, O or C neighbours. A bond is listed as broken or made only if their distance also changes by over 0.5 Å, and a metal's contacts with metals, Si or Ge aren't listed.", "this_charge's_mean_energy_over_the_stablest_at_mid-gap_eV": {"r²SCAN": 0.0, "HSE06": 0.0}, "mean_barrier_eV": {"r²SCAN": 1.9, "r²SCAN+rVV10": 1.89, "PBEsol": 1.74, "HSE06": 2.01, "DD-PBE0": 2.02}, "methods_spread_percent_of_r²SCAN's": 15, "methods_agree_on_the_cells'_order": true, "rates": {"about": "log₁₀ of the rate a second of such a move, from each method's mean barrier, with an assumed prefactor of 10¹³ a second, no field, and the film and the charge unchanged. An error of 0.2 eV is 1.5 powers of ten at 400 °C.", "100 °C": {"r²SCAN": -12.7, "r²SCAN+rVV10": -12.5, "PBEsol": -10.5, "HSE06": -14.1, "DD-PBE0": -14.3, "r²SCAN's_slowest_and_fastest_cells": [-14.5, -11.0]}, "400 °C": {"r²SCAN": -1.2, "r²SCAN+rVV10": -1.2, "PBEsol": 0.0, "HSE06": -2.0, "DD-PBE0": -2.1, "r²SCAN's_slowest_and_fastest_cells": [-2.2, -0.3]}}, "by_cell": {"cell 1": {"search": "9 paths that a learned potential proposed, 379 pulls (117 of them drawing together atoms of the film that had lost a bond) and 21 bands met 232 sites and 41 converged saddles, in 18,247 force calls, of which the last 3,710 gained little or nothing.", "barrier_eV": {"r²SCAN": 1.77, "r²SCAN+rVV10": 1.79, "PBEsol": 1.72, "HSE06": 1.78, "DD-PBE0": 1.8}, "r²SCAN": {"lowest_site": {"film's_bonds_changed": {"broken": {"Ge–S": 1}}, "neighbours_Å": "S 2.43, S 2.47, S 2.58, S 2.60, S 2.68", "guest's_Bader_charge_e": 1.82, "cell's_moment_μB": 1.0, "guest's_Hirshfeld_moment_μB": 0.03, "highest_filled_level": {"share_on_the_guest": 0.03}, "lowest_empty_level": {"share_on_the_guest": 0.06}, "film's_strain_energy_eV": 3.65, "atoms_within_3.6_Å_of_the_guest_xyz": "S 0.84 -2.00 1.09; S -2.05 -1.21 -0.66; S 1.56 -0.47 -2.01; S -1.78 1.07 1.57; S 1.43 2.25 0.30; Ge -0.98 -3.19 -0.09; Ge -2.49 -1.10 1.96; Ge 2.49 -2.22 -0.58"}, "highest_top": {"distance_from_the_lowest_site_Å": 7.2, "film's_bonds_changed_since_then": {"broken": {"Ge–S": 2}, "made": {"Ge–S": 1}}, "neighbours_Å": "S 2.42, S 2.45, S 2.52, S 2.62, S 2.70", "guest's_Bader_charge_e": 1.84, "cell's_moment_μB": 1.0, "guest's_Hirshfeld_moment_μB": 0.01, "film's_strain_energy_eV": 5.56, "atoms_within_3.6_Å_of_the_guest_xyz": "S 1.31 -1.87 0.80; S -1.06 2.20 0.22; S -0.73 -1.58 -1.82; S -1.84 -1.13 1.48; S 1.98 0.83 -1.64; Ge -0.64 -2.99 0.23"}, "hops": [{"top_eV": 1.42, "neighbours_at_the_top_Å": "S 2.40, S 2.58, S 2.58, S 2.62, S 2.77, S 2.84", "next_site_eV": 0.3, "neighbours_there_Å": "S 2.48, S 2.48, S 2.62, S 2.64, Ge 2.77, S 2.98, S 3.05", "guest_moves_Å": 1.0, "film's_largest_move_Å": 2.2, "lesser_sites_passed": 4}, {"top_eV": 1.54, "neighbours_at_the_top_Å": "S 2.41, S 2.49, S 2.53, S 2.67, S 2.73, Ge 3.20", "next_site_eV": 0.96, "neighbours_there_Å": "S 2.44, S 2.49, S 2.54, S 2.66, S 2.73", "guest_moves_Å": 2.9, "film's_largest_move_Å": 1.3, "lesser_sites_passed": 2}, {"top_eV": 1.63, "neighbours_at_the_top_Å": "S 2.34, S 2.56, S 2.65, S 2.73, S 2.90, S 3.30", "next_site_eV": 0.29, "neighbours_there_Å": "S 2.42, S 2.59, S 2.61, S 2.64, S 2.65, S 2.78", "guest_moves_Å": 3.7, "film's_largest_move_Å": 1.2, "lesser_sites_passed": 3}, {"top_eV": 1.77, "neighbours_at_the_top_Å": "S 2.42, S 2.45, S 2.52, S 2.62, S 2.70", "next_site_eV": 1.13, "neighbours_there_Å": "S 2.46, S 2.49, S 2.71, S 2.72, S 2.73, S 2.80, S 2.92", "guest_moves_Å": 4.5, "film's_largest_move_Å": 2.2, "lesser_sites_passed": 11}, {"top_eV": 1.67, "neighbours_at_the_top_Å": "S 2.51, S 2.59, S 2.59, S 2.67, S 2.68, S 2.78, S 2.91", "next_site_eV": 0.62, "neighbours_there_Å": "S 2.48, S 2.51, S 2.53, S 2.60, S 2.70, Ge 2.94, S 2.95", "guest_moves_Å": 1.8, "film's_largest_move_Å": 1.9, "lesser_sites_passed": 1}, {"top_eV": 1.15, "top_is": "a site with next to no barrier beside it", "neighbours_at_the_top_Å": "S 2.47, S 2.48, S 2.49, S 2.51, S 3.02", "next_site_eV": 1.15, "neighbours_there_Å": "S 2.47, S 2.48, S 2.49, S 2.51, S 3.02", "guest_moves_Å": 1.8, "film's_largest_move_Å": 1.7, "lesser_sites_passed": 1}], "film's_bonds_changed_at_the_end": {"broken": {"Ge–S": 1, "S–S": 1}, "made": {"Ge–S": 1}}, "lasting_change_in_the_film_eV": 0.91}}, "cell 2": {"search": "7 paths that a learned potential proposed, 364 pulls (46 of them drawing together atoms of the film that had lost a bond) and 22 bands met 240 sites and 52 converged saddles, in 21,087 force calls, of which the last 3,995 gained little or nothing.", "barrier_eV": {"r²SCAN": 2.04, "r²SCAN+rVV10": 1.99, "PBEsol": 1.76, "HSE06": 2.24, "DD-PBE0": 2.25}, "r²SCAN": {"lowest_site": {"film's_bonds_changed": {"broken": {"S–S": 1}}, "neighbours_Å": "S 2.44, S 2.50, S 2.55, S 2.69, Ge 2.94, S 3.12", "guest's_Bader_charge_e": 1.84, "cell's_moment_μB": 1.0, "film's_strain_energy_eV": 3.16, "atoms_within_3.6_Å_of_the_guest_xyz": "S 1.93 1.48 -0.19; S -0.89 0.50 -2.28; S -0.09 -0.71 2.45; S -0.68 -2.50 -0.72; Ge 2.02 -1.71 1.29; S -2.08 2.13 0.93"}, "highest_top": {"distance_from_the_lowest_site_Å": 3.7, "film's_bonds_changed_since_then": {"broken": {"Ge–S": 1}, "made": {"S–S": 1}}, "neighbours_Å": "S 2.45, S 2.62, S 2.67, S 2.73, S 2.96, S 3.05, Ge 3.06", "guest's_Bader_charge_e": 1.82, "cell's_moment_μB": 1.0, "guest's_Hirshfeld_moment_μB": 0.19, "film's_strain_energy_eV": 3.08, "atoms_within_3.6_Å_of_the_guest_xyz": "S 1.01 -2.13 0.66; S -2.21 -1.22 -0.68; S -1.18 0.37 2.36; S -1.34 2.37 -0.26; S 1.44 2.39 0.98; S 2.73 0.33 -1.34; Ge -0.45 -2.43 -1.81; Ge -0.58 2.60 1.96"}, "hops": [{"top_eV": 1.98, "neighbours_at_the_top_Å": "S 2.39, S 2.45, S 2.56, Ge 2.73", "next_site_eV": 1.42, "neighbours_there_Å": "S 2.48, S 2.57, S 2.65, Ge 2.75, S 2.80, S 2.87", "guest_moves_Å": 3.0, "film's_largest_move_Å": 0.8}, {"top_eV": 2.04, "neighbours_at_the_top_Å": "S 2.45, S 2.62, S 2.67, S 2.73, S 2.96, S 3.05, Ge 3.06", "next_site_eV": 1.19, "neighbours_there_Å": "S 2.42, S 2.48, S 2.54, S 2.65, S 2.87, Ge 3.25", "guest_moves_Å": 1.6, "film's_largest_move_Å": 0.8}, {"top_eV": 1.41, "neighbours_at_the_top_Å": "S 2.42, S 2.46, S 2.47, S 2.64", "next_site_eV": 0.86, "neighbours_there_Å": "S 2.43, S 2.49, S 2.57, S 2.57, S 2.99", "guest_moves_Å": 3.6, "film's_largest_move_Å": 0.8, "lesser_sites_passed": 1}, {"top_eV": 1.61, "neighbours_at_the_top_Å": "S 2.48, S 2.58, S 2.61, S 2.65, S 2.68, S 3.22", "next_site_eV": 0.9, "neighbours_there_Å": "S 2.56, S 2.64, S 2.65, S 2.65, S 2.69, S 3.02", "guest_moves_Å": 1.5, "film's_largest_move_Å": 2.0, "lesser_sites_passed": 5}, {"top_eV": 1.61, "neighbours_at_the_top_Å": "S 2.48, S 2.57, S 2.62, S 2.78, S 2.80", "next_site_eV": 0.69, "neighbours_there_Å": "S 2.46, S 2.46, S 2.53, S 2.80, S 2.87", "guest_moves_Å": 3.6, "film's_largest_move_Å": 0.6, "lesser_sites_passed": 2}], "film's_bonds_changed_at_the_end": {"broken": {"Ge–S": 1}, "made": {"Ge–S": 1}}, "lasting_change_in_the_film_eV": 0.0}}}, "doubts": ["Some of these results are doubtful; see the notes after them."], "notes_on_the_results": {"doubts": ["At the lowest site in cell 1, the guest binds to or undoes a flaw of the cell's own (Ge with 2 bonds), which may hold some of the charge, and may be rarer in a real film.", "In cell 1 the guest leaves the film damaged, so a lower way probably exists, which may be a collective one.", "At the lowest site in cell 2, in r²SCAN, r²SCAN+rVV10 and PBEsol, a hole lies in the film, or in a new bond between its anions.", "At the lowest site in cell 2, in HSE06 and DD-PBE0, much of the spin lies in the film, away from the guest.", "At the highest top in cell 2, in r²SCAN, r²SCAN+rVV10, PBEsol and HSE06, an electron lies in the film, away from the guest.", "At the highest top in cell 2, in DD-PBE0, much of the spin lies in the film, away from the guest.", "At the highest top in cell 2, the program questions the state or energy in HSE06 and DD-PBE0 (gap_may_close).", "At the lowest site in cell 2, the guest binds to or undoes a flaw of the cell's own (Ge with 3 bonds), which may hold some of the charge, and may be rarer in a real film."]}, "run_times": ["further relaxations at one charge, in r²SCAN at the searches' cutoff, in our DFT code, 2 runs (103 atoms): 186 to 217 s each on one H100.", "a stretch of the search for hops, in r²SCAN at the searches' cutoff, in our DFT code, 7 runs (103 atoms): 840 to 2,746 s each on one H100.", "searches for saddles and their ends with a learned potential, and not DFT, 4 runs (103 atoms): 202 to 659 s each on one shared H100.", "saddles from proposed paths, in r²SCAN at the searches' cutoff, in our DFT code, 2 runs (103 atoms): 489 to 662 s each on one H100.", "bands that could complete a lower chain, in r²SCAN at the searches' cutoff, in our DFT code, 4 runs (103 atoms): 121 to 158 s each on one H100.", "single points in r²SCAN, with the search for lower states, in our DFT code, 8 runs (102 to 103 atoms): 236 to 3,724 s each on 8 vCPUs (AMD EPYC 9755).", "single points in r²SCAN, then r²SCAN+rVV10, then PBEsol, with the search for lower states, in our DFT code, 6 runs (103 atoms): 477 to 1,119 s each on 8 vCPUs (AMD EPYC 9755).", "single points in HSE06, then DD-PBE0, with the search for lower states, in our DFT code, 6 runs (103 atoms): 32 to 65 s each on one H100.", "relaxations of the film with the guest taken out, in r²SCAN at the searches' cutoff, in our DFT code, 2 runs (102 atoms): 681 to 749 s each on 4 vCPUs (AMD EPYC 9755)."]}